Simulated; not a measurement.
{"formula": "La3CoWO6S3", "space_group": "P6_3/m", "property": "point defect", "of": {"defect": "Nb on W's site"}, "method": {"name": "HSE06 supercell at one k-point, with the atoms held where r²SCAN left them after a search in PBEsol, and corrected for its size", "program": "VASP 6.6.1, with our DFT code for the band gap and the permittivities, and pydefect 0.10.1 for the correction"}, "notes": ["Charges from +1 to −1 were calculated, in a supercell of 84 atoms whose images lie 10.9 Å apart. There, at one mean-value k-point, away from Γ, VASP relaxed nine defect structures with PBEsol, and then, with r²SCAN, the best at each charge that the defect held. A relaxation stops, often at its first step in the second functional, once it is predicted to gain under 4 meV more in the first or 8 meV in the second, and that gain is counted. One that runs out of steps may have up to 50 meV left. The size correction (after Kumagai and Oba) uses a static permittivity of 22 to 25 by axis.", "Where Nb has a partly filled d or f shell, its levels are less sure, since its structures and spins come from semilocal functionals, and a hybrid too can misplace such a shell.", "Only the nearest neighbours are listed, so longer bonds may be left out. The host's Co may turn high-spin beside a defect, which wasn't sought, so lower states may have been missed.", "HSE06 may make the gap of a non-magnetic compound of Co far too wide, as it does pyrite's by over 1 eV, so levels may lie nearer one edge or both than is given.", "The remaining notes are on the crystal's structure and ground state.", "The gap in r²SCAN is typically 20 to 30% too narrow, by our tests."], "caution": "Some of these results are doubtful; see the notes after them.", "values": {"host_band_gap_eV": 1.98}, "structure": {"cell": {"a": 9.385, "c": 5.539}, "sites": [["La", "6h", 0.4055, 0.09, 0.25], ["Co", "2b", 0, 0, 0], ["W", "2c", "1/3", "2/3", 0.25], ["O", "12i", 0.1626, 0.5265, 0.0259], ["S", "6h", 0.0441, 0.8318, 0.25]], "relaxed_in": "r²SCAN", "starting_structure": "a calculated one from the Alexandria database"}, "ground_state": {"method": "r²SCAN", "program": "our DFT code", "energy_above_hull_meV_per_atom": 0, "magnetic_order": "none"}, "notes_on_the_results": {"notes": ["VASP then ran HSE06 on two of the defect's structures and on the perfect cell, with the atoms held. Those are the states that were stable in r²SCAN or might become so, with any other spin that lay lowest in PBEsol but that neither of the two could hold, and the hybrid hasn't tested any other charge. The valence-band top is the perfect cell's highest level, moved by r²SCAN's step from its k-point to the true top, and the gap of 2.0 eV is HSE06's by our DFT code. These values leave out spin–orbit coupling, which hardly changes the ground state's gap.", "The study in r²SCAN has these doubts. A hole traps itself beside it by 0.46 eV, and in the perfect crystal by 0.32 eV, so the defect hardly binds it, and the energy and levels at a charge of 0 aren't counted. The hybrid ran only on its structures, so a level beside a charge of 0 isn't settled here either.", "As the Fermi level rises through the gap, the defect's charge seems to go from 0 to −1. (0/−1) isn't settled: at a charge of 0, the study in r²SCAN, with self-interaction taken out, traps its hole, and the hybrid binds it less than that study does, and by under 0.6 eV if at all, on a structure from that study. It isn't known whether the defect can turn positive.", "Counting from the valence-band top, the study from r²SCAN's energies, in the same gap, has (0/−1) at 0.46 eV. That study's energy at a charge of 0 isn't plain r²SCAN's, whose self-interaction tends to spread a carrier. The trapped hole's energy is taken from its orbital, as calculated in the same structure without that carrier. Not all of that study's levels are settled.", "At a charge of −1, it has 6 O at 2.01 Å, where W had 6 O at 1.93 Å.", "In HSE06 some of the charge is in a band at a charge of 0, so that state is left out.", "With self-interaction taken out, the study in r²SCAN traps a hole 0.46 eV from the valence-band top, at a charge of 0. Methods can differ by half an eV or more on such a carrier, even on one structure.", "These further numbers aren't settled. A state at a charge of 0 isn't counted, since some of the charge is in a band. If it is counted, then by HSE06's own states, at 0 and −1, (0/−1) lies 0.10 eV above the valence-band top. The energy of so spread a hole depends on the cell. At its one k-point, the perfect crystal's highest filled level lies 0.01 eV below the valence-band top, and the hole gains up to 0.10 eV by exchange with itself.", "No starting structure put a second hole into the first one's distortion, so a state with two may lie lower than any here, which would deepen its level or add one."], "on_the_method": {"known_error": "Only two deep acceptors' levels were checked, which were 0.06 and 0.13 eV deeper than measured."}}, "run_times": {"this_property": ["Our DFT code, HSE06 single point with band energies (28 atoms, 45 k-points, bands at 3 k-points): 6.4 min on 16 vCPUs (AMD EPYC).", "Our DFT code, r²SCAN single point with band energies (28 atoms, 54 k-points, bands at 4 k-points): 25 s on 4 vCPUs (AMD EPYC).", "Our DFT code, r²SCAN DFPT Γ-point phonons, permittivity and Born charges with their ground state (28 atoms, 96 k-points, further k-points of its own for the field's response): 2.5 min on 16 vCPUs (AMD EPYC).", "pydefect, finite-size charge corrections, 12 runs: 2 to 5 s each on 4 vCPUs, summing to 30 s.", "Its runs, timed or not, include those on the perfect crystal, and the semilocal search for the defect's structures."]}}